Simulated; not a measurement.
{"formula": "Ba2Au4ZnSi3", "space_group": "P-4m2", "property": "relaxed structure and formation energy", "method": {"name": "r²SCAN", "program": "our DFT code", "known_error": "On alloys and other crystals with few anions or none in our tests, it missed measured formation enthalpies by 0.05 eV per atom and volumes by 1.5% on average. Its competing phases and elements may have used any of our builds. Put on one zero, their energies agreed within 0.13 meV per atom in nine of ten, but about one magnetic run in fifty ended in another state."}, "notes": ["A learned potential took the relaxation's first steps, and DFT finished it. No distortion of lower symmetry was looked for, except any that an order of spins or orbitals brings, so the crystal may be unstable against one.", "The values with spin–orbit coupling rest on a further run, with no atom moved. All the others leave it out. In our tests on six compounds, our DFT code and VASP differed by 0.01 eV per atom on average in the coupling's effect on the formation energy.", "The hull is built from a list of measured and predicted phases of these elements, in the same method. Most of those were relaxed by a learned potential and then loosely by DFT, which in a few left the potential's cell as it was.", "In our tests the cohesive energies of 22 transition metals missed by 0.4 eV per atom on average, and a compound carries its elements' errors in proportion.", "The states at the Fermi level are averaged over about 0.1 eV.", "A label such as Au1 counts that element's sites, in the structure's order.", "The formation energy is relative to bcc Ba, fcc Au, hcp Zn and diamond Si.", "Our list of phases has no other structure of this formula, so none was compared."], "structure": {"cell": {"a": 4.556, "c": 10.354}, "sites": [["Ba", "2g", 0, 0.5, 0.2513], ["Au", "1a", 0, 0, 0], ["Au", "1b", 0.5, 0.5, 0], ["Au", "2g", 0, 0.5, 0.623], ["Zn", "1c", 0.5, 0.5, 0.5], ["Si", "1d", 0, 0, 0.5], ["Si", "2g", 0, 0.5, 0.8754]], "relaxed_in": "r²SCAN", "before_relaxation": {"source": "a calculated one from the Alexandria database", "space_group": "P-4m2", "cell": {"a": 4.623, "c": 10.318}, "sites": [["Ba", "2g", 0, 0.5, 0.2515], ["Au", "1a", 0, 0, 0], ["Au", "1b", 0.5, 0.5, 0], ["Au", "2g", 0, 0.5, 0.6247], ["Zn", "1c", 0.5, 0.5, 0.5], ["Si", "1d", 0, 0, 0.5], ["Si", "2g", 0, 0.5, 0.877]]}}, "values": {"formation_energy_eV_per_atom": -0.506, "energy_above_hull_meV_per_atom": 42, "cohesive_energy_eV_per_atom": 3.83, "band_gap_eV": 0.0, "states_at_fermi_level_per_eV_per_atom": 0.37, "unenhanced_sommerfeld_coefficient_mJ_per_K2_per_mol_of_atoms": 0.88, "density_g_per_cm3": 9.36, "volume_Å3_per_atom": 21.49, "magnetic_order": "none", "formation_energy_with_spin_orbit_eV_per_atom": -0.528, "band_gap_with_spin_orbit_eV": 0.0, "states_at_fermi_level_with_spin_orbit_per_eV_per_atom": 0.37, "dimensions_of_bonding": 3, "is_polar": false, "nearest_neighbours_Å": {"Au–Si": 2.61, "Au–Zn": 2.61, "Ba–Zn": 3.44}, "neighbours": {"Ba": "2 Zn at 3.44 Å, 6 Si (2 at 3.44 and 4 at 3.48 Å) and 8 Au (4 at 3.46 and 4 at 3.47 Å) [1 more Si at 3.89 Å]", "Au1 and Au2": "4 Si at 2.62 Å, 4 Au at 3.22 Å and 4 Ba at 3.46 Å", "Au3": "2 Zn at 2.61 Å, 3 Si at 2.61 Å and 4 Ba at 3.47 Å", "Zn": "4 Au at 2.61 Å, 4 Si at 3.22 Å and 4 Ba at 3.44 Å", "Si1": "4 Au at 2.61 Å, 4 Zn at 3.22 Å and 4 Ba at 3.44 Å", "Si2": "5 Au (1 at 2.61 and 4 at 2.62 Å) and 4 Ba at 3.48 Å [1 more Ba at 3.89 Å]"}, "lowest_mixture_of_other_formulas": [{"formula": "BaAu3Si", "space_group": "P4/nmm", "share_of_atoms": 0.335, "formation_energy_eV_per_atom": -0.612, "structure_is_from": "OQMD"}, {"formula": "BaAu3Zn2", "space_group": "Cmcm", "share_of_atoms": 0.3, "formation_energy_eV_per_atom": -0.575, "structure_is_from": "OQMD"}, {"formula": "Ba4Au3Si20", "space_group": "Pm-3n", "share_of_atoms": 0.209, "formation_energy_eV_per_atom": -0.325, "structure_is_from": "the Materials Project"}, {"formula": "Ba2AuSi3", "space_group": "Fddd", "share_of_atoms": 0.156, "formation_energy_eV_per_atom": -0.658, "structure_is_by_analogy": true}], "energy_above_that_mixture_meV_per_atom": 42}, "notes_on_the_results": {"notes": ["No lower state came from starting with parallel or opposed spins."]}, "run_times": {"relaxation_and_ground_state": ["The learned potential PET-MAD, first guess at the structure, which DFT may not use (10 atoms): 15 s on 4 vCPUs (AMD EPYC).", "Our DFT code, r²SCAN single point, 9 runs: from 12 s (10 atoms, 144 k-points, light settings) to 51 s (20 atoms, 72 k-points, spin-polarised, light settings) on 4 vCPUs (AMD EPYC), summing to 4.1 min.", "Our DFT code, r²SCAN single point, 2 runs (20 atoms, 72 k-points, spin-polarised, light settings): 18 to 23 s each on 16 vCPUs (AMD EPYC).", "Our DFT code, r²SCAN relaxation, 2 runs (10 atoms, 4 steps): 10 s (192 k-points) and 13 s (432 k-points) on 16 vCPUs (AMD EPYC).", "Our DFT code, r²SCAN single point with band energies (10 atoms, 196 k-points, bands at 121 k-points): 16 s on 16 vCPUs (AMD EPYC).", "Our DFT code, r²SCAN single point with density of states (10 atoms, 147 k-points, 1,176-point k-mesh for the density of states): 11 s on 16 vCPUs (AMD EPYC).", "Our DFT code, r²SCAN+SOC single point with density of states (10 atoms, 147 k-points, 1,176-point k-mesh for the density of states): 40 s on 16 vCPUs (AMD EPYC).", "Together these used 52 vCPU-minutes."]}}